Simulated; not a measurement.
{"material": "amorphous Co₅₆P₁₉Ge₁₄Zr₁₁", "nominal_atomic_percent": {"Co": 56.0, "Ge": 14.0, "P": 19.0, "Zr": 11.0}, "how_its_cells_were_made": "The learned potential PET-OMat-S 1.0 cooled 4 melts of about 100 atoms (starting temperature 1900 to 2100 K) at 21 to 23 K/ps, with its pressure corrected to DFT's, to 45% of their starting temperature, and then to 300 K in a few ps. VASP, in r²SCAN at one k-point, with collinear spin from a ferromagnetic start, then relaxed each glass's atoms and volume at 0 K. So fast a quench leaves more disorder than a real glass has, and the composition may really crystallise or unmix.", "cell": "Number 4 of 4. One cell's values scatter about the glass's.", "atoms_in_the_cell": {"Co": 57, "Ge": 14, "P": 19, "Zr": 11}, "structure": {"method": "A learned potential's quench, relaxed in r²SCAN by VASP.", "cubic_cell_side_angstrom": 10.858, "positions_angstrom": {"Co": [[7.09, 9.04, 5.53], [2.26, 9.24, 3.13], [6.77, 6.04, 5.21], [5.08, 7.91, 4.86], [4.72, 8.89, 2.86], [8.85, 2.64, 4.78], [7.43, 7.97, 9.74], [0.4, 4.27, 7.6], [5.23, 5.49, 10.84], [10.43, 9.55, 0.14], [7.27, 6.95, 1.36], [8.31, 0.37, 6.2], [4.08, 0.24, 3.71], [2.88, 6.58, 0.07], [10.19, 0.16, 8.38], [10.66, 0.98, 3.76], [9.75, 7.92, 2.2], [3.01, 6.95, 2.71], [10.49, 6.33, 6.14], [2.3, 7.36, 5.01], [7.62, 5.34, 10.0], [8.9, 6.53, 8.27], [0.86, 5.66, 2.02], [6.18, 9.3, 0.6], [4.09, 5.57, 8.52], [7.08, 9.79, 7.83], [1.8, 3.12, 1.84], [6.04, 1.33, 8.8], [0.05, 3.48, 3.51], [9.49, 2.41, 7.27], [8.88, 7.7, 4.4], [5.06, 3.91, 5.26], [3.08, 9.6, 8.75], [6.18, 7.65, 7.2], [9.35, 8.91, 6.57], [3.21, 2.11, 5.75], [8.79, 3.56, 0.51], [3.8, 2.85, 3.37], [8.2, 10.41, 9.96], [3.81, 8.06, 6.96], [1.92, 0.14, 4.99], [6.86, 2.33, 6.38], [1.77, 0.63, 7.44], [2.08, 6.1, 7.1], [1.03, 8.02, 9.69], [6.24, 4.89, 7.3], [6.28, 3.24, 10.61], [4.8, 7.89, 9.57], [0.76, 2.4, 5.82], [0.15, 9.23, 4.43], [7.43, 3.24, 8.53], [6.67, 0.34, 4.37], [7.39, 9.22, 2.74], [4.16, 3.35, 0.94], [4.82, 2.97, 7.66], [8.49, 4.57, 6.55], [5.44, 0.97, 0.46]], "Ge": [[9.61, 8.71, 8.89], [7.76, 1.49, 0.12], [1.14, 7.85, 1.23], [4.86, 7.47, 1.06], [2.67, 3.83, 7.16], [8.9, 10.17, 4.12], [5.26, 10.16, 9.52], [9.09, 2.1, 2.5], [0.3, 6.93, 3.92], [10.63, 0.24, 6.04], [3.26, 1.29, 1.58], [0.41, 10.27, 2.21], [9.48, 4.16, 9.13], [4.29, 5.97, 5.95]], "P": [[7.14, 3.96, 4.85], [6.87, 7.36, 3.51], [4.4, 3.75, 9.66], [0.25, 6.38, 8.35], [0.74, 2.25, 8.52], [1.78, 2.06, 3.88], [5.14, 1.79, 4.92], [3.31, 9.3, 5.05], [10.69, 3.94, 1.32], [8.33, 6.95, 6.31], [8.37, 8.93, 0.79], [8.11, 1.01, 8.25], [2.84, 7.37, 8.81], [10.38, 4.16, 5.51], [7.07, 4.76, 1.17], [2.96, 4.96, 1.69], [1.21, 10.35, 9.48], [5.82, 10.7, 2.27], [6.14, 6.33, 8.96]], "Zr": [[6.32, 2.5, 2.52], [2.19, 4.72, 4.46], [5.18, 5.39, 3.03], [10.83, 1.37, 0.18], [8.83, 5.2, 3.16], [9.81, 6.48, 0.02], [1.7, 4.42, 10.11], [4.64, 10.75, 6.77], [3.14, 9.58, 0.59], [3.23, 1.39, 9.52], [1.19, 8.85, 7.0]]}}, "density": {"method": "The volume that VASP's r²SCAN gave after the learned potential's quench.", "known_error": "Against 31 measured amorphous metals it was 3% high on average, and its root-mean-square error in a change was 9%.", "g_per_cm3": 7.74}}